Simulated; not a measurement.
{"material": "ZrO2 with La on 6.25% of the cation sites, Si on 3.12% of the cation sites and compensating vacancies on 1.56% of the O sites, stress-free", "series": ["Fluorite oxides with 2 La on cation sites, 1 Si on cation sites and 1 anion vacancy, in a cell of 32 formula units, stress-free: the host changes", "ZrO2 with 2 X on cation sites, 1 Si on cation sites and 1 anion vacancy, in a cell of 32 formula units, stress-free: the element X changes", "ZrO2 with 2 La on cation sites, 1 X on cation sites and 1 anion vacancy, in a cell of 32 formula units, stress-free: the element X changes", "ZrO2 with 2n La on cation sites, n Si on cation sites and n anion vacancies, in a cell of 32 formula units, stress-free: the number n changes"], "method": "Plane-wave PAW DFT in our DFT code, with static nuclei, in a neutral periodic cell of 32 formula units, Zr29La2SiO63. Structures were searched with the learned potential PET-MAD, which also proposed the steps, and relaxed on r²SCAN+rVV10's forces at the k-point (¼, ¼, ¼). Values in r²SCAN, PBEsol and LDA are each relaxed again in that functional, on its own lattice, and HSE06's are single points on the r²SCAN+rVV10 structures. Energies, gaps and charges are taken on four k-points that include Γ, after a search for lower electronic states, which also tries spin in the main method, and in the others if the gap is narrow. A gap is between the last filled and the first empty level there, a defect's included. The smooth cutoff is centred at 570 eV, or 510 eV in HSE06. The cell's edges are free and its angles held, but for the monoclinic phase's own. The polar phase's long axis is a, its polar and spacer layers alternate along b, and its polar axis is c. Space groups are those of the pure oxides. Each phase was tested for a plateau by relaxing its atoms further, towards 0.001 eV/Å, and then its cell if they moved, and any fall of over 0.5 meV per formula unit was kept. The cations are in one fixed quasi-random arrangement. Coordinations are Hoppe's effective ones, with their weighted bond lengths. PET-MAD tried each compensating vacancy or guest anion on each site in turn, separately in each stress-free phase. The search for the tetragonal phase leans against forms in which Hf and Zr lose their eighth bond, and of two searches for a sevenfold phase, one that keeps it whole is preferred to one that half collapses. Two cells' levels are lined up by the mean electrostatic potential at their O atoms. There is no vibrational, surface or interface energy.", "known_errors": ["The checks against measurements give mean differences, for r²SCAN+rVV10 unless another method is named. Our marks were set beforehand. A value's is in brackets, and changes between compositions or stresses have to be within 50% of their size, with 80% going the right way.", "The polar phase's lattice constants, against measured ones of HfO2 with Ce, Y or Zr and of ZrO2: 0.6% off on 16 values (mark 1%). This met our marks.", "The HSE06 gap, against a film of Hf0.5Zr0.5O2: 6% too high on 1 value (mark 10%). This met our marks.", "The tetragonal phase's energy over the monoclinic's at 0 K, against the heats of that change in hot HfO2 and ZrO2: 28% too high on 2 values (mark 30%); the change is 98% off. This missed our marks.", "Whether the dopants with which one lab found a high remanent polarisation (Y, La, Sr, Ba, Nd, Sm and Er) favour polar over monoclinic HfO2, at 6.25%, more than those with a low one (Al, Ga, In, Mg, Co and Ni): 42 of 42 pairs go the right way. This met our marks. The order within either group wasn't tested.", "Which way HfO2's phases move with more Y, Sr, Ba, Mg or Ce, against experiment: 5 of 6 go the right way. This met our marks. The wrong one is Mg's.", "Other dopants weren't checked, nor the effects of vacancies or strain.", "VASP's r²SCAN+rVV10 differs by 6% on 23 energies (of 36 meV per formula unit on average).", "In undoped crystals, on 33 energies (of 47 meV per formula unit on average), the differences from the RPA are 6% for r²SCAN+rVV10, 33% for r²SCAN, 13% for PBEsol, 35% for LDA and 50% for HSE06.", "A doped cell's stress-free phases are searched twice, the second time harder. So a lower form may remain.", "Another quasi-random arrangement of the dopants changed 84 energies between phases by 24% on average, and 28 meV per formula unit at most."], "doubts": ["Some of these results are doubtful; see the notes after them."], "energy_over_the_polar_phase_meV_per_formula_unit": {"monoclinic (P2₁/c)": {"r²SCAN+rVV10": -14.8, "r²SCAN": -31.8, "PBEsol": -31.3, "LDA": -14.4, "HSE06": -47.2, "methods_agree_on_the_sign": "yes"}, "antipolar orthorhombic (Pbca)": {"r²SCAN+rVV10": -2.1, "r²SCAN": 1.5, "PBEsol": -1.0, "LDA": -1.7, "HSE06": 4.1, "methods_agree_on_the_sign": "no"}, "tetragonal (P4₂/nmc)": {"r²SCAN+rVV10": -41.4, "r²SCAN": -34.6, "PBEsol": -39.7, "LDA": -56.1, "HSE06": -32.3, "methods_agree_on_the_sign": "yes"}}, "lowest_of_these": {"r²SCAN+rVV10": "tetragonal", "r²SCAN": "tetragonal", "PBEsol": "tetragonal", "LDA": "tetragonal", "HSE06": "monoclinic"}, "r²SCAN+rVV10_over_the_polar_phase_in_two_other_quasi_random_arrangements_searched_once_meV_per_formula_unit": [{"monoclinic": 6.6, "antipolar": 2.5, "tetragonal": -35.9}, {"monoclinic": -24.3, "antipolar": -3.4, "tetragonal": -64.6}], "changes": {"from": "ZrO2, stress-free", "the monoclinic (P2₁/c) phase's energy over the polar phase's, in meV per formula unit": {"r²SCAN+rVV10": 19.4, "r²SCAN": 18.6, "PBEsol": 21.4, "LDA": 25.1, "HSE06": 15.5, "methods_agree_on_the_sign": "yes"}, "the antipolar orthorhombic (Pbca) phase's energy over the polar phase's, in meV per formula unit": {"r²SCAN+rVV10": 11.7, "r²SCAN": 11.5, "PBEsol": 10.2, "LDA": 11.5, "HSE06": 11.5, "methods_agree_on_the_sign": "yes"}, "the tetragonal (P4₂/nmc) phase's energy over the polar phase's, in meV per formula unit": {"r²SCAN+rVV10": -68.2, "r²SCAN": -65.0, "PBEsol": -65.7, "LDA": -66.2, "HSE06": -64.0, "methods_agree_on_the_sign": "yes"}, "the polar phase's gap, in eV": {"r²SCAN+rVV10": -0.28, "r²SCAN": -0.28, "PBEsol": -0.23, "LDA": -0.25, "HSE06": -0.28, "methods_agree_on_the_sign": "yes"}, "the polar phase's last filled and first empty levels, in eV": {"HSE06": [0.06, -0.22]}}, "phases": {"polar orthorhombic (Pca2₁)": {"search": "PET-MAD relaxed 123 starts, of which 105 kept this phase, and r²SCAN+rVV10 refined 12.", "r²SCAN+rVV10": {"a_b_c_A": [5.284, 5.104, 5.13], "volume_per_cation_site_A3": 34.59, "by_element": {"La": {"coordination": 7.0, "bond_A": 2.396, "bader_charge_e": 2.15}, "Zr": {"coordination": 6.4, "bond_A": 2.139, "bader_charge_e": 2.69}, "Si": {"coordination": 4.0, "bond_A": 1.678, "bader_charge_e": 3.3}, "O": {"coordination": 3.1, "bond_A": 2.113, "bader_charge_e": -1.36}}, "mean_anion_shifts_from_fluorite_A": {"tetragonal_along_a": 0.323, "polar_along_c": 0.222, "antipolar_along_c": 0.211}, "rms_shift_from_the_pure_phase_A": 0.23}, "r²SCAN": {"a_b_c_A": [5.302, 5.117, 5.143]}, "PBEsol": {"a_b_c_A": [5.267, 5.093, 5.118]}, "LDA": {"a_b_c_A": [5.216, 5.056, 5.081]}, "gap_eV": {"r²SCAN+rVV10": 4.12, "r²SCAN": 4.12, "PBEsol": 3.64, "LDA": 3.65, "HSE06": 5.24}, "lowest_sites_found": [{"what": "anion vacancy", "bonded_sites": ["Si", "Zr", "Zr"], "nearest_dopant_A": 2.1}]}, "monoclinic (P2₁/c)": {"search": "PET-MAD relaxed 91 starts, of which 91 kept this phase, and r²SCAN+rVV10 refined 9.", "r²SCAN+rVV10": {"a_b_c_A": [5.376, 5.192, 5.201], "angles_deg": [90.0, 90.0, 98.8], "volume_per_cation_site_A3": 35.87, "by_element": {"La": {"coordination": 6.5, "bond_A": 2.375, "bader_charge_e": 2.15}, "Zr": {"coordination": 6.4, "bond_A": 2.134, "bader_charge_e": 2.68}, "Si": {"coordination": 4.0, "bond_A": 1.663, "bader_charge_e": 3.31}, "O": {"coordination": 3.1, "bond_A": 2.112, "bader_charge_e": -1.35}}}, "r²SCAN": {"a_b_c_A": [5.392, 5.207, 5.219], "angles_deg": [90.0, 90.0, 99.0]}, "PBEsol": {"a_b_c_A": [5.348, 5.183, 5.221], "angles_deg": [90.0, 90.0, 99.4]}, "LDA": {"a_b_c_A": [5.277, 5.137, 5.198], "angles_deg": [90.0, 90.0, 99.3]}, "gap_eV": {"r²SCAN+rVV10": 4.36, "r²SCAN": 4.35, "PBEsol": 3.73, "LDA": 3.72, "HSE06": 5.47}, "last_filled_and_first_empty_levels'_shifts_from_the_polar_phase_eV": {"HSE06": [-0.08, 0.14]}, "lowest_sites_found": [{"what": "anion vacancy", "bonded_sites": ["Si", "Zr", "Zr"], "nearest_dopant_A": 2.2}]}, "antipolar orthorhombic (Pbca)": {"search": "PET-MAD relaxed 91 starts, of which 91 kept this phase, and r²SCAN+rVV10 refined 9.", "r²SCAN+rVV10": {"a_b_c_A": [5.271, 5.078, 5.131], "volume_per_cation_site_A3": 34.34, "by_element": {"La": {"coordination": 6.9, "bond_A": 2.394, "bader_charge_e": 2.15}, "Zr": {"coordination": 6.6, "bond_A": 2.145, "bader_charge_e": 2.68}, "Si": {"coordination": 4.0, "bond_A": 1.679, "bader_charge_e": 3.3}, "O": {"coordination": 3.2, "bond_A": 2.118, "bader_charge_e": -1.35}}}, "r²SCAN": {"a_b_c_A": [5.282, 5.094, 5.146]}, "PBEsol": {"a_b_c_A": [5.258, 5.067, 5.118]}, "LDA": {"a_b_c_A": [5.217, 5.027, 5.076]}, "gap_eV": {"r²SCAN+rVV10": 4.11, "r²SCAN": 4.12, "PBEsol": 3.61, "LDA": 3.6, "HSE06": 5.24}, "last_filled_and_first_empty_levels'_shifts_from_the_polar_phase_eV": {"HSE06": [-0.04, -0.04]}, "lowest_sites_found": [{"what": "anion vacancy", "bonded_sites": ["Si", "Zr", "Zr"], "nearest_dopant_A": 2.1}]}, "tetragonal (P4₂/nmc)": {"search": "PET-MAD relaxed 91 starts, of which 89 kept this phase, and r²SCAN+rVV10 refined 18.", "r²SCAN+rVV10": {"a_b_c_A": [5.12, 5.195, 5.12], "volume_per_cation_site_A3": 34.04, "by_element": {"La": {"coordination": 7.9, "bond_A": 2.424, "bader_charge_e": 2.16}, "Zr": {"coordination": 6.6, "bond_A": 2.15, "bader_charge_e": 2.69}, "Si": {"coordination": 4.0, "bond_A": 1.667, "bader_charge_e": 3.31}, "O": {"coordination": 3.2, "bond_A": 2.129, "bader_charge_e": -1.36}}, "rms_shift_from_the_pure_phase_A": 0.22, "share_of_Hf_and_Zr_with_eight_bonds_of_those_that_vacancies_allow": 0.83}, "r²SCAN": {"a_b_c_A": [5.13, 5.218, 5.13]}, "PBEsol": {"a_b_c_A": [5.107, 5.174, 5.107]}, "LDA": {"a_b_c_A": [5.07, 5.117, 5.07]}, "gap_eV": {"r²SCAN+rVV10": 4.46, "r²SCAN": 4.46, "PBEsol": 3.97, "LDA": 3.99, "HSE06": 5.61}, "last_filled_and_first_empty_levels'_shifts_from_the_polar_phase_eV": {"HSE06": [-0.17, 0.2]}, "lowest_sites_found": [{"what": "anion vacancy", "bonded_sites": ["Zr", "Zr", "Zr", "Zr"], "nearest_dopant_A": 4.1}]}, "non-polar orthorhombic (Pbcn)": {"search": "PET-MAD relaxed 147 starts, of which 0 kept this phase, and r²SCAN+rVV10 refined 2.", "not_found": "In r²SCAN+rVV10 it relaxed to a structure nearer to the tetragonal phase. It ended 0.28 Å rms from the pure tetragonal phase, with 4 atoms over 0.7 Å from its sites, and 12% of the way to the monoclinic phase. That end lies at -2.1 meV per formula unit from the polar phase."}}, "r²SCAN+rVV10_structure_of_the_polar_phase": {"cell_A": [[10.567, 0.0, 0.0], [0.0, 10.209, 0.0], [0.0, 0.0, 10.261]], "fractional_positions": {"La": "0.0033 0.0064 0.0090; 0.5031 0.4997 0.4943", "Zr": "0.0161 0.0051 0.5058; 0.9896 0.2488 0.2701; 0.9888 0.2438 0.7469; 0.0052 0.5100 0.9960; 0.0152 0.5136 0.4964; 0.9860 0.7476 0.2610; 0.9822 0.7394 0.7462; 0.2382 0.0114 0.2513; 0.2353 0.0028 0.7573; 0.2625 0.2487 0.9962; 0.2692 0.2229 0.5048; 0.2350 0.5084 0.7505; 0.2706 0.7379 0.0053; 0.2590 0.7429 0.4977; 0.5136 0.0101 0.9971; 0.5158 0.9991 0.4982; 0.4880 0.2438 0.2461; 0.4852 0.2401 0.7513; 0.5169 0.5096 0.9974; 0.4934 0.7481 0.2451; 0.4815 0.7437 0.7482; 0.7354 0.0174 0.2484; 0.7356 0.0057 0.7479; 0.7641 0.2467 0.9945; 0.7656 0.2416 0.5049; 0.7428 0.5112 0.2451; 0.7341 0.5090 0.7479; 0.7656 0.7465 0.9950; 0.7604 0.7412 0.4971", "Si": "0.2428 0.4970 0.2469", "O": "0.1384 0.1674 0.1417; 0.1196 0.1419 0.3861; 0.1362 0.1353 0.6312; 0.1239 0.1545 0.8742; 0.1412 0.4121 0.3392; 0.0799 0.3992 0.6563; 0.1730 0.4091 0.9229; 0.1570 0.5893 0.1421; 0.1038 0.6629 0.3941; 0.1333 0.6378 0.6314; 0.1105 0.6459 0.8847; 0.0869 0.8956 0.1912; 0.1845 0.9129 0.4331; 0.0683 0.9025 0.6758; 0.1891 0.8987 0.9229; 0.3835 0.1220 0.1258; 0.3698 0.0868 0.3788; 0.3856 0.1097 0.6239; 0.3663 0.1082 0.8765; 0.3182 0.3825 0.1615; 0.4012 0.3259 0.4023; 0.3261 0.3513 0.6589; 0.4272 0.3467 0.9190; 0.4120 0.6320 0.1103; 0.3325 0.5919 0.3442; 0.3724 0.6175 0.6295; 0.3624 0.6072 0.8745; 0.3263 0.8523 0.1731; 0.4336 0.8221 0.4287; 0.3199 0.8501 0.6698; 0.4311 0.8446 0.9217; 0.6345 0.1448 0.1213; 0.6106 0.1420 0.3734; 0.6358 0.1379 0.6235; 0.6120 0.1469 0.8759; 0.5812 0.4017 0.1691; 0.6904 0.3919 0.4030; 0.5789 0.3985 0.6889; 0.6863 0.4136 0.9306; 0.6505 0.6399 0.1219; 0.6262 0.6486 0.3640; 0.6367 0.6473 0.6285; 0.6135 0.6452 0.8743; 0.5733 0.9104 0.1716; 0.6780 0.9088 0.4213; 0.5674 0.9079 0.6755; 0.6778 0.9129 0.9238; 0.8718 0.1417 0.1406; 0.8693 0.1120 0.3789; 0.8884 0.1075 0.6276; 0.8532 0.1215 0.8688; 0.8857 0.3915 0.1641; 0.9326 0.3411 0.4384; 0.8224 0.3455 0.6743; 0.9332 0.3450 0.9177; 0.9015 0.6361 0.1175; 0.8665 0.6064 0.3731; 0.8838 0.6070 0.6206; 0.8648 0.5999 0.8742; 0.8294 0.8674 0.1609; 0.9220 0.8499 0.4227; 0.8172 0.8454 0.6658; 0.9152 0.8369 0.9020"}}, "notes_on_the_results": {"doubts": ["The cell that is listed as the monoclinic phase is strongly distorted, and lies 27% of the way to the tetragonal phase."]}, "run_times": ["one phase's search with PET-MAD, and its r²SCAN+rVV10 relaxations in our DFT code, 20 runs (95 atoms): 506 to 2,866 s each on 8 vCPUs (AMD EPYC, AMD EPYC 9755, Intel Xeon).", "tighter r²SCAN+rVV10 relaxations of the phases in our DFT code, 12 runs (95 atoms): 54 to 201 s each on 8 vCPUs (AMD EPYC, Intel Xeon).", "r²SCAN+rVV10 single points in our DFT code, with a search for lower electronic states and Bader charges (95 atoms): 3,920 s on 8 vCPUs (Intel Xeon).", "the phases, bands and saddle relaxed again in r²SCAN, in our DFT code, with steps from PET-MAD (95 atoms): 1,329 s on 8 vCPUs (AMD EPYC).", "tighter r²SCAN relaxations of the phases in our DFT code (95 atoms): 407 s on 8 vCPUs (Intel Xeon).", "r²SCAN single points in our DFT code, with a search for lower electronic states (95 atoms): 571 s on 8 vCPUs (AMD EPYC 9755).", "the phases, bands and saddle relaxed again in PBEsol, in our DFT code, with steps from PET-MAD (95 atoms): 2,217 s on 8 vCPUs (Intel Xeon).", "tighter PBEsol relaxations of the phases in our DFT code (95 atoms): 302 s on 8 vCPUs (Intel Xeon).", "PBEsol single points in our DFT code, with a search for lower electronic states (95 atoms): 108 s on 8 vCPUs (AMD EPYC).", "the phases, bands and saddle relaxed again in LDA, in our DFT code, with steps from PET-MAD (95 atoms): 1,069 s on 8 vCPUs (AMD EPYC).", "tighter LDA relaxations of the phases in our DFT code (95 atoms): 272 s on 8 vCPUs (Intel Xeon).", "LDA single points in our DFT code, with a search for lower electronic states (95 atoms): 255 s on 8 vCPUs (AMD EPYC).", "HSE06 single points in our DFT code, with a search for lower electronic states (95 atoms): 5,728 s on 16 vCPUs (Intel Xeon).", "r²SCAN+rVV10 single points in our DFT code, with a search for lower electronic states, 2 runs (95 atoms): 219 to 276 s each on 8 vCPUs (Intel Xeon).", "HSE06 single points in our DFT code, with a search for lower electronic states (95 atoms): 13 s on one H100."]}